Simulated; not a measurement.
{"fragment": "CH3NCH2CHN(CH2)CH3", "formula": "C5H11N2", "face": "CoSi(100)", "about": "Part of a network of reactions for the thermal atomic layer deposition of CoSi on itself. The slab was cut from the crystal at rev-vdW-DF2's lattice (a = 4.419 Å), and is 7.5 Å thick, with its lowest 50% of atoms held and Co and Si outermost. In rev-vdW-DF2 it had the lowest surface energy, by only 1 to 3%, of 29 endings of 6 low-index faces that aren't polar, each in its smallest cell, at chemical potentials midway between those of the film's equilibria with its two neighbouring solids. In rev-vdW-DF2's tests of this slab with Cl, CO and an adatom, a finer k-mesh than the energies' moved an energy of adsorption by up to 0.008 eV (0.5%), a wider cell (where the site was the same) by 0.005 eV (0.3%), and more held layers by 0.01 eV (0.7%), where the percentages are of those energies' mean size. The clean slab has no moment in rev-vdW-DF2, but r²SCAN+rVV10 has a magnetic state that is 20 meV an atom lower, which isn't used.", "method": "Plane-wave PAW DFT. rev-vdW-DF2 made the structures and vibrations, from starts that learned potentials proposed, and r²SCAN+rVV10, optB88-vdW and RPBE are single points on those structures. optB88-vdW is close kin to rev-vdW-DF2, so their agreement shows little, and RPBE has no dispersion, so it binds large fragments too weakly. A star marks what is adsorbed. Each fragment is alone in its cell on a clean face, where a film that grows is crowded and rough. Energies are electronic, with no zero-point energy unless they say so. The slab is Co48Si48, with its lowest 48 atoms held, in a cell of 1.17 nm² by 25 Å, with a dipole correction. Its k-mesh is 2×2 shifted for structures and 3×3 for energies, which are extrapolated from a Gaussian smearing of 0.2 eV. Each energy had a search for lower electronic states. rev-vdW-DF2's also tested for a magnet, and the other methods have spin only where it found one. Free molecules and solids were relaxed in rev-vdW-DF2 too, in cells and meshes of their own, and each method has one cutoff for them and the slab. Atoms count as bonded within 1.22 times the sum of their covalent radii plus 0.1 Å, and hollows of different stacking aren't told apart. Wavenumbers are with the slab held still, so by the reduced mass the stretch of a bond to one of its atoms is too low, by up to about half where that atom is much the lighter.", "search": "The learned potential PET-MAD relaxed 112 starts, which were made by docking it at random sites. It then tried 96 changes to the lowest. Another learned potential relaxed 144 more starts. DFT relaxed 5 of the proposed structures.", "known_errors": ["Against 9 binding energies of H, O and small molecules on Ru, Rh and Ir, derived from measurements, the mean absolute error was 0.33 eV (29% of the mean size) in rev-vdW-DF2, 0.49 (43%) in r²SCAN+rVV10, 0.33 (29%) in optB88-vdW and 0.29 (25%) in RPBE. In rev-vdW-DF2, all of them were too strong. RPBE's error is mostly that of NH₃ and two alkanes, which it binds too weakly or not at all. In rev-vdW-DF2, 7 differences between them of over 0.2 eV (0.61 on average) were 25% off, and 100% had the right sign. So rev-vdW-DF2 missed our pass mark (0.2 eV and 25%, with differences under 50% off and 85% right in sign). Trends between faces are barely tested. No measured case had a halogen, a precursor or a large ligand, or was on Mo or a compound.", "A random 75 early fragments were searched again, about three times as hard and from another seed. In rev-vdW-DF2 that found a state over 0.1 eV lower (3% of a mean formation energy) in 6 of them, by at most 0.8 eV. The larger ones among them had had about 50 to 65 starts on PET-MAD, where later ones have 112."], "first_starts_that_became_something_else_on_PET-MAD": {"CH3N(CH2)CHCH2NCH2* + H*": 9, "CH3N(CH2)CHCHNCH3* + H*": 7, "cyclo[CH(N(CH2)(CH3))CH2N(CH3)]*": 5, "cyclo[CH2CHN(CH3)CH2N(CH3)]*": 3, "others": 4}, "formation_energy_eV": {"reaction": "5 CH4(g) + 2 NH3(g) → CH3NCH2CHN(CH2)CH3* + 7.5 H2(g)", "rev-vdW-DF2": 4.18, "r²SCAN+rVV10": 4.67, "optB88-vdW": 4.13, "RPBE": 6.97, "range": "2.84 eV, 57% of their mean size (0.54 eV without RPBE)", "signs": "agree"}, "in_rev-vdW-DF2": {"bonded": "C to 1 Si; N to 1 Co; C to 1 Co; N to 1 Co and 1 Si", "bonds_to_the_slab_Å": {"C1–Si(s)": [1.95], "N4–Co(s)": [2.01], "C9–Co(s)": [1.98], "N14–Si(s)": [1.84], "N14–Co(s)": [2.15]}, "own_bonds_Å": {"C1–N4": 1.49, "N4–C5": 1.47, "N4–C9": 1.43, "C9–C11": 1.52, "C11–N14": 1.5, "N14–C15": 1.48}, "bader_charge_e": -1.25, "bader_charges_e": {"C1": -0.29, "N4": -0.99, "C5": 0.32, "C9": 0.21, "C11": 0.31, "N14": -1.29, "C15": 0.3}, "work_function_eV": {"clean": 4.79, "with_it": 3.61}, "d_band_centre_of_the_bonded_atoms_when_clean_eV": -1.05, "largest_move_of_a_slab_atom_Å": 0.18, "poses_and_their_eV_above_it_on_the_structures_mesh": [["C to 1 Si; N to 1 Co; C to 1 Co; N to 1 Co and 1 Si", 0.0], ["C to 1 Si; N to 1 Co; C to 1 Co; N to 1 Co and 1 Si", 0.04], ["C to 1 Si; N to 1 Co; C to 1 Co; N to 1 Co and 1 Si", 0.11], ["C to 1 Co; N to 1 Co (×2); C to 1 Si", 0.12], ["C to 1 Co; N to 1 Si; C to 2 Co and 1 Si; H to 1 Co; N to 1 Co and 1 Si", 0.3]], "structure_Å": "C1 0.00 0.00 1.98; H2 0.81 -0.13 2.72; H3 -0.83 -0.67 2.26; N4 -0.54 1.39 1.99; C5 -1.69 1.58 2.88; H6 -2.49 0.88 2.59; H7 -2.07 2.61 2.79; H8 -1.39 1.39 3.92; C9 0.30 2.52 1.76; H10 -0.19 3.44 2.10; C11 1.76 2.47 2.20; H12 2.14 1.43 2.10; H13 1.76 2.72 3.27; N14 2.74 3.39 1.54; C15 3.66 3.93 2.57; H16 3.11 4.61 3.24; H17 4.47 4.49 2.08; H18 4.11 3.12 3.17; Si(s) 0.51 -0.35 0.13; Co(s) -0.53 1.95 0.06; Si(s) 3.57 2.74 0.03; Co(s) 2.43 4.92 0.06"}, "run_times": ["a search for a fragment's poses with the learned potential PET-MAD (114 atoms): 802 s on 16 vCPUs (AMD EPYC).", "relaxations with a learned potential, and not DFT (114 atoms): 16 s on one shared H100.", "rev-vdW-DF2 relaxation of a slab, 6 runs (96 to 114 atoms): 26 to 168 s each on 16 vCPUs (AMD EPYC).", "rev-vdW-DF2 single point on a slab, with a search for lower electronic states, 3 runs (96 to 114 atoms): 18 to 801 s each on 16 vCPUs (AMD EPYC).", "r²SCAN+rVV10 single point on a slab, with a search for lower electronic states, 2 runs (96 to 114 atoms): 173 to 296 s each on 16 vCPUs (AMD EPYC).", "optB88-vdW single point on a slab, with a search for lower electronic states, 2 runs (96 to 114 atoms): 42 to 106 s each on 16 vCPUs (AMD EPYC).", "RPBE single point on a slab, with a search for lower electronic states, 2 runs (96 to 114 atoms): 36 to 64 s each on 16 vCPUs (AMD EPYC).", "rev-vdW-DF2 force constants of an adsorbate by finite differences in the DFT code, 3 runs (114 atoms): 835 to 1,128 s each on 16 vCPUs (AMD EPYC)."]}